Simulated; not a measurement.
{"formula": "Li2AgBiI6", "space_group": "R3", "property": "electric field gradients and quadrupole couplings", "method": {"name": "r²SCAN+rVV10", "program": "dft", "known_error": "In our tests on 74 crystals, 83 quadrupole couplings of various elements lay typically 10% from the measured ones, and within 25% four times in five, though small ones can be far off."}, "notes": ["The gradients are for atoms at rest. Vzz is the tensor's principal value of largest size. A coupling is the size of eQVzz/h, for the isotope's tabulated quadrupole moment Q (Stone, IAEA, INDC(NDS)-0833, 2021, and for Bi arXiv:2503.19488). A site's number counts its element's sites in the structure's order. The gradients are calculated with harder PAW data than usual, which can change the gradients at elements other than Bi by about a tenth.", "Spin–orbit coupling is left out, which can move the gradients at and beside Bi and I. In our tests it moved some heavy elements' by next to nothing, and Bi's in Bi₂Se₃ by over half.", "The remaining notes are on the crystal's structure and ground state.", "r²SCAN+rVV10 puts Cu's and Ag's filled d levels too high, so such a compound's gap is typically 1 to 2 eV too narrow, and can close.", "With spin–orbit coupling a gap in r²SCAN+rVV10 is usually too narrow, so it needn't be nearer the real one than the gap without."], "structure": {"cell": {"a": 7.495, "c": 20.715}, "sites": [["Li", "3a", 0, 0, 0], ["Li", "3a", 0, 0, 0.494], ["Ag", "3a", 0, 0, 0.1885], ["Bi", "3a", 0, 0, 0.6785], ["I", "9b", 0.01, 0.3194, 0.089], ["I", "9b", 0.0024, 0.6507, 0.2522]], "relaxed_in": "r²SCAN+rVV10", "starting_structure": "a calculated one from the Alexandria database"}, "values": {"sites": {"Li1": {"Vzz_1e21_V_per_m2": 0.0}, "Li2": {"Vzz_1e21_V_per_m2": 0.009, "asymmetry": 0.0, "isotope": "7Li", "quadrupole_coupling_size_MHz": 0.0084, "highest_NQR_line_MHz": 0.0042}, "Ag": {"Vzz_1e21_V_per_m2": 0.7, "asymmetry": 0.0}, "Bi": {"Vzz_1e21_V_per_m2": 1.55, "asymmetry": 0.0, "Vzz_axis": "along c", "isotope": "209Bi", "quadrupole_coupling_size_MHz": 15.9, "highest_NQR_line_MHz": 2.64}, "I1": {"Vzz_1e21_V_per_m2": 35.8, "asymmetry": 0.36, "isotope": "127I", "quadrupole_coupling_size_MHz": 596, "highest_NQR_line_MHz": 174}, "I2": {"Vzz_1e21_V_per_m2": 33.3, "asymmetry": 0.47, "isotope": "127I", "quadrupole_coupling_size_MHz": 554, "highest_NQR_line_MHz": 160}}}, "ground_state": {"method": "r²SCAN+rVV10", "program": "dft", "energy_above_hull_meV_per_atom": 28, "magnetic_order": "none"}, "notes_on_the_results": {"notes": ["By Löwdin's projections, Bi's p orbital along the axis of Vzz holds 0.77 electrons, and the two across it 0.77 each on average. These counts move charge from anions to cations, so they compare only between sites with like neighbours, and to about 0.03 electron. In our tests an imbalance of under 0.2 electron followed the gradient poorly.", "At Li1, Vzz is under 0.005 in size, and is counted as zero."]}, "run_times": {"this_property": ["r²SCAN+rVV10 single point with electric field gradients (10 atoms, 5×5×5 k-mesh, 800 eV cutoff): 2.3 min on 4 vCPUs (Intel Xeon).", "r²SCAN+rVV10 single point (10 atoms, 5×5×5 k-mesh): 61 s on 4 vCPUs (Intel Xeon).", "Together these used 13 vCPU-minutes."]}}